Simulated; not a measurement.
{"formula": "TaNb6W5", "space_group": "Immm", "property": "optical response and colour of a metal", "method": {"name": "r²SCAN", "program": "our DFT code", "known_error": "In our tests on 21 metals, its reflectance near 633 nm missed the measured one by 4 percentage points in the median, but by 19 to 28 in copper, TiN and AuAl₂, and in an earlier test by 38 in VN."}, "notes": ["The spectrum is that of independent particles, without local fields or spin–orbit coupling. The free electrons' damping isn't calculated, but taken as 0.1 eV. The transitions between bands are smeared by 0.1 eV, and their lifetimes, which would smooth peaks and dips, are left out.", "A reflectance is a flat surface's at normal incidence, and the colour is that of its mirror reflection in daylight. They and ε are means over polarisations. The film is free-standing and has that mean ε, and the sunlight is AM1.5G. The sphere is far smaller than the wavelength, and a value for a range is a mean over photon energy.", "The lowest plasmon is taken as the first energy at which ε₁ rises through zero with an ε₂ under 2, or under 5 if that zero is sharp. The strongest peak of energy loss can lie far higher. Over 8 eV ε₁ often grazes zero, so the plasmon can be many eV wide, and another zero could have counted. Its energy hasn't been tested against measurement."], "values": {"unscreened_plasma_energy_of_free_electrons_eV": 7.23, "least_unscreened_plasma_energy_over_polarisations_eV": 6.87, "polarisation_of_plasmon_and_onset": "along b", "lowest_plasmon_eV": 14.41, "interband_onset_eV": null, "reflectance_percent": {"450 nm": 53, "550 nm": 54, "633 nm": 57, "650 nm": 58}, "permittivity_at_633_nm": {"ε1": -3.0, "ε2": 20}, "interband_ε2": {"0.5 eV": 54, "0.75 eV": 25, "1 eV": 21, "1.25 eV": 20, "1.5 eV": 21, "2 eV": 19, "3 eV": 20, "5 eV": 23}, "plasmonic_quality_−ε1/ε2_at_633_nm": 0.15, "colour_CIELAB": {"L*": 79, "a*": 1, "b*": 1, "C*": 1}, "sunlight_absorbed_by_an_opaque_piece_percent": 33, "daylight_through_a_10_nm_film_percent": 21, "width_of_hyperbolic_range_eV": 0.0, "absorption_of_a_small_sphere_in_water_um2_per_um3": {"400 to 700 nm": 12, "700 to 1350 nm": 4.5}, "mean_interband_ε2_from_800_to_2500_nm": 24}, "structure": {"cell": {"a": 4.579, "b": 6.484, "c": 13.736}, "sites": [["Ta", "2a", 0, 0, 0], ["Nb", "4h", 0, 0.2459, 0.5], ["Nb", "8l", 0, 0.2521, 0.1684], ["W", "2d", 0.5, 0, 0.5], ["W", "4i", 0, 0, 0.333], ["W", "4j", 0.5, 0, 0.1655]], "relaxed_in": "r²SCAN", "starting_structure": "a calculated one from the Alexandria database"}, "ground_state": {"method": "r²SCAN", "program": "our DFT code", "energy_above_hull_meV_per_atom": 35, "magnetic_order": "none"}, "repeats": [{"of": "a metal's optical spectrum", "report": ["Where the record gives no value, any figure that this repeat has for it isn't a value either.", "Optical spectrum by independent particles, in VASP with r²SCAN, on the structure that r²SCAN relaxed in our DFT code, without local fields or spin–orbit coupling. It takes from our DFT code what the highest bands add to ε₁. The free electrons' damping isn't calculated, but taken as 0.1 eV. VASP smears the transitions by 0.25 eV, against 0.1 in our DFT code, so more of the lowest ones' absorption can show at 0.5 eV.", "The free electrons' plasma energy is 7.29 eV (7.2 along a, 8.0 along b and 6.5 along c). The plasmon is given for light polarised along b, where the crystal conducts best. That polarisation's ε₁ first rises through zero at 2.35 eV, but with an ε₂ of 20 that is too damped to count as a plasmon. The lowest zero that is sharp, or has little loss, is the plasmon at 14.50 eV.", "The transitions between bands give a mean ε₂ of 102 at 0.5 eV, 20 at 1 eV, 19 at 2 eV, 20 at 3 eV and 22 at 5 eV. Up to 8 eV, it has a peak of 22 at 5.1 eV. For light polarised along b, their ε₂ is already over 1 at 0.3 eV, the lowest energy that is looked at, so no onset is given. A clear window, in which it stays under 1 just above the plasmon, is looked for only where the plasmon lies under 5 eV.", "At 633 nm (1.96 eV) the mean ε is −4.2 + 20i, so that −ε₁/ε₂ is 0.21, and a flat surface reflects 58%, as a mean over polarisations.", "It reflects 54% at 450 nm, 53% at 550 nm and 59% at 650 nm. In daylight that is a lightness L* of 79, with a* = 3 (red is positive and green negative) and b* = 0 (yellow is positive and blue negative), for a chroma of 3.", "An opaque piece absorbs 32% of sunlight (AM1.5G), and a free film 10 nm thick, with its ε averaged over directions, would pass 22% of daylight.", "A sphere of it in water, far smaller than the wavelength, has a cross-section for absorption, in μm² for each μm³, of 13 from 400 to 700 nm and 4.2 from 700 to 1350 nm, as means over photon energy. It has no strong, clear peak between 0.5 and 5 eV. The sphere's plasmon needs ε₁ near −3.5 and a small ε₂.", "From 800 to 2500 nm the transitions between bands give a mean ε₂ of 31. Within that range their ε₂ is 102 at 0.5 eV, 32 at 0.75 eV, 20 at 1 eV, 20 at 1.25 eV and 22 at 1.5 eV.", "From 2.77 eV to 2.98 eV, ε₁ is negative for one polarisation and positive for another, and that is the widest of several such stretches. But to count as hyperbolic it has to be larger in size than ε₂ in both, and no such range is 0.05 eV wide. Within that stretch it comes nearest at 2.89 eV, where ε is −0.27 + 20i along a, 0.45 + 21i along b and −0.46 + 20i along c.", "These values are from the mean of the spectra on several k-meshes, whose plasma energies are 7.0, 7.3 and 7.6 eV."]}], "notes_on_the_results": {"notes": ["The free electrons' plasma energy is 7.23 eV (6.9 along a, 7.8 along b and 6.9 along c). The plasmon is given for light polarised along b, where the crystal conducts best. That polarisation's ε₁ first rises through zero at 2.16 eV, but with an ε₂ of 21 that is too damped to count as a plasmon. The lowest zero that is sharp, or has little loss, is the plasmon at 14.41 eV.", "Up to 8 eV, the mean ε₂ of the transitions between bands has a local peak of 23 at 5.0 eV. For light polarised along b, the ε₂ of the transitions between bands is already over 1 at 0.3 eV, the lowest energy that is looked at, so no onset is given. A clear window, in which it stays under 1 just above the plasmon, is looked for only where the plasmon lies under 5 eV.", "Between 0.5 and 5 eV, a small sphere of it in water absorbs with its most prominent peak at 3.84 eV, where its cross-section for each volume is 27 μm² per μm³ and ε is 0.73 + 14i. The sphere's plasmon needs ε₁ near −3.5 and a small ε₂.", "From 4.88 eV to 4.94 eV, ε₁ is negative for one polarisation and positive for another. But to count as hyperbolic it has to be larger in size than ε₂ in both, and no such range is 0.05 eV wide. Within that stretch it comes nearest at 4.91 eV, where ε is 0.67 + 23i along a, −0.58 + 23i along b and 0.58 + 23i along c."]}, "run_times": {"this_property": ["Our DFT code, r²SCAN single point with independent-particle optics (12 atoms, 320 k-points, 160-point k-mesh for the optics, 205 bands, k·p interpolation between the k-points): 5.1 min on 4 vCPUs (AMD EPYC)."]}}